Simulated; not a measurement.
{"formula": "Y3MnPd12", "space_group": "P4/mmm", "property": "orbital make-up of the electronic states", "method": {"name": "r²SCAN, with Löwdin's projections of the states", "program": "our DFT code", "known_error": "In our tests on 61 crystals, our DFT code and VASP agreed within 0.05 eV on a centre and 1 point on a share nine times in ten, but another choice of orbitals often changes a share by 10 to 60% of itself, and typically moves a centre by 0.1 eV, or by 0.3 for an early metal's d and 0.7 for a metal's p."}, "notes": ["Our DFT code projects the states on free atoms' orbitals, made orthogonal by Löwdin's method, and our own script averages over energy, so counts and shares are approximate.", "A shell's centre is the mean energy of the middle 80% of its filled states, over all its element's atoms, and its marks are the means around their 10% and 90% points. Its count includes its share of the bonds, so a formally empty shell has one too.", "Energies are from the Fermi level, and states are counted down to −12 eV, or −17 for Y 4d. A shell may have gaps between its marks, so its centre is a mean and needn't be a level. Weight in a distant band can pull a mark far out, and the centre too.", "Densities of states are of both spins, and are converged to about 5%, except beside narrow peaks and in dips. Those at the Fermi level are averaged over about 0.1 eV, so beside a steep edge they take in its tail.", "The rest of the states lies in shells that aren't named, such as most elements' outer s, or in no orbital, as between the atoms. Most metals' empty p shells aren't projected on, so their neighbours' counts and shares take in part of that weight.", "The d shell of Y is wide enough to take in part of the neighbours' states, so its weight in the filled states and at the Fermi level can be too high.", "The remaining notes are on the crystal's structure and ground state.", "r²SCAN can give a metal moments that are too large, or that the real one lacks, and can choose the wrong order."], "caution": "The crystal's structure or ground state is in some doubt; see the notes after the results.", "structure": {"cell": {"a": 4.069, "c": 16.053}, "sites": [["Y", "1a", 0, 0, 0], ["Y", "2g", 0, 0, 0.2569], ["Mn", "1b", 0, 0, 0.5], ["Pd", "1c", 0.5, 0.5, 0], ["Pd", "1d", 0.5, 0.5, 0.5], ["Pd", "2h", 0.5, 0.5, 0.2563], ["Pd", "4i", 0, 0.5, 0.1282], ["Pd", "4i", 0, 0.5, 0.3852]], "relaxed_in": "r²SCAN", "starting_structure": "a calculated one from the Alexandria database"}, "values": {"filled_shells": {"Y 4d": {"electrons_per_atom": 2.0, "centre_eV": -2.83, "lower_mark_eV": -4.4, "upper_mark_eV": -0.6}, "Mn 3d": {"electrons_per_atom": 5.4, "centre_eV": -2.98, "lower_mark_eV": -4.5, "upper_mark_eV": -1.2}, "Pd 4d": {"electrons_per_atom": 9.4, "centre_eV": -2.59, "lower_mark_eV": -4.2, "upper_mark_eV": -0.9}}, "states_at_the_fermi_level_per_eV_per_atom": 0.56, "mean_states_per_eV_per_atom_in_ranges_from_the_fermi_level": {"−1.5 to 0 eV": 1.14, "−0.3 to 0 eV": 0.72, "0 to 0.3 eV": 0.38, "0 to 1.5 eV": 0.19}, "shares_at_the_fermi_level_percent": {"Pd 4d": 58, "Y 4d": 14, "Mn 3d": 3, "the rest": 25}, "states_at_the_fermi_level_per_eV_per_atom_of_its_element": {"Y 4d": 0.41, "Mn 3d": 0.27, "Pd 4d": 0.43}}, "ground_state": {"method": "r²SCAN", "program": "our DFT code", "energy_above_hull_meV_per_atom": 15, "magnetic_order": "antiferromagnetic", "kind_of_order_is_decided_in_this_method": false}, "notes_on_the_results": {"notes": ["Within 1.5 eV of the Fermi level the density of states, per eV and atom and averaged over about 0.1 eV, is highest (1.91) at the lower end of that range. Within 1.5 eV of the Fermi level it is lowest (0.071) at the upper end of that range.", "The remaining notes are on the crystal's structure and ground state.", "The magnetic order is undecided, since the lowest states are too close to rank with confidence."]}, "run_times": {"this_property": ["Our DFT code, r²SCAN single point with density of states (32 atoms, 243 k-points, 768-point k-mesh for the density of states, spin-polarised): 2.5 min on 16 vCPUs (AMD EPYC)."]}}